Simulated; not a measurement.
{"formula": "Na2LiPuI6", "space_group": "R3", "property": "relaxed structure and formation energy", "method": {"name": "r²SCAN+rVV10", "program": "dft", "known_error": "On compounds of Pa to Cm in our tests, with or without rVV10, it missed over 50 measured formation enthalpies by 0.07 to 0.08 eV per atom and 147 volumes by 2.2% on average."}, "notes": ["A learned potential took the relaxation's first steps, and DFT finished it. No distortion of lower symmetry was looked for, except any that an order of spins or orbitals brings, so the crystal may be unstable against one.", "The values with spin–orbit coupling rest on a further run, with no atom moved and the spins started along c. All the others leave it out. With Pa to Cm we haven't tested the coupling's effect on the formation energy against measurement, and it can differ much between functionals and between programs.", "The hull is built from a list of measured and predicted phases of these elements, in the same method. Most of those were relaxed by a learned potential and then loosely by DFT, which in a few left the potential's cell as it was.", "In our tests the cohesive energies of Th to Cm missed by up to 1 eV per atom.", "The density takes Pu's mass number as 244.", "A label such as Na1 counts that element's sites, in the structure's order.", "The formation energy is relative to bcc Na, bcc Li, distorted δ-Pu (not its usual form, antiferromagnetic in r²SCAN+rVV10, unlike the real metal) and solid I₂.", "Our list of phases has no other structure of this formula, so none was compared.", "A partly filled 5f shell has several states in r²SCAN, and a calculation can end in one that is up to 0.1 eV per atom above the lowest, with another gap and another ranking of the magnetic orders.", "The moments on plutonium are the spins alone, without the orbital moment, which opposes the spin and is usually as large or larger. The real moments on plutonium, and their order, may be quite different, or they may vanish. With five 5f electrons plutonium's real moment is about 1 μB at most, and with six it is zero, so a larger spin here doesn't mean a larger real moment.", "Plutonium has no stable isotope, so this crystal is radioactive.", "With spin–orbit coupling a gap in r²SCAN+rVV10 is usually too narrow, so it needn't be nearer the real one than the gap without.", "r²SCAN+rVV10 can choose the wrong magnetic order, or give one to a crystal that really has none."], "caution": "Some of these results are doubtful; see the notes after them.", "values": {"formation_energy_eV_per_atom": -1.404, "energy_above_hull_meV_per_atom": 24, "cohesive_energy_eV_per_atom": 3.03, "band_gap_eV": 1.02, "gap_is_direct": true, "least_direct_gap_eV": 1.02, "density_g_per_cm3": 4.77, "volume_Å3_per_atom": 36.84, "magnetic_order": "ferromagnetic", "kind_of_order_is_decided_in_this_method": false, "net_moment_μB_per_formula_unit": 5.0, "formation_energy_with_spin_orbit_eV_per_atom": -1.378, "band_gap_with_spin_orbit_eV": 0.88, "dimensions_of_bonding": 3, "is_polar": true, "nearest_neighbours_Å": {"Li–I": 2.96, "Pu–I": 3.09, "Na–I": 3.1}, "neighbours": {"Na1": "6 I (3 at 3.14 and 3 at 3.21 Å) [NaI₆ octahedron, angles 82 to 99°]", "Na2": "6 I (3 at 3.10 and 3 at 3.25 Å) [NaI₆ octahedron, angles 83 to 102°]", "Li": "6 I (3 at 2.96 and 3 at 3.09 Å) [LiI₆ octahedron, angles 85 to 95°]", "Pu": "6 I (3 at 3.09 and 3 at 3.11 Å) [PuI₆ octahedron]", "I1": "1 Li at 2.96 Å, 1 Pu at 3.11 Å and 2 Na at 3.14 and 3.25 Å", "I2": "1 Pu at 3.09 Å, 1 Li at 3.09 Å and 2 Na at 3.10 and 3.21 Å"}, "shortest_distances_of_other_pairs_Å": {"Na–Pu": 3.99}, "lowest_mixture_of_other_formulas": [{"formula": "NaI", "space_group": "Fm-3m", "share_of_atoms": 0.4, "formation_energy_eV_per_atom": -1.472, "structure_is_from": "the Materials Project"}, {"formula": "PuI3", "space_group": "Cmcm", "share_of_atoms": 0.4, "formation_energy_eV_per_atom": -1.414, "structure_is_from": "the Materials Project"}, {"formula": "LiI", "space_group": "Fm-3m", "share_of_atoms": 0.2, "formation_energy_eV_per_atom": -1.365, "structure_is_from": "the Materials Project"}], "energy_above_that_mixture_meV_per_atom": 24}, "structure": {"cell": {"a": 7.744, "c": 21.283}, "sites": [["Na", "3a", 0, 0, 0], ["Na", "3a", 0, 0, 0.4966], ["Li", "3a", 0, 0, 0.1897], ["Pu", "3a", 0, 0, 0.6842], ["I", "9b", 0.0238, 0.6861, 0.262], ["I", "9b", 0.032, 0.3441, 0.7658]], "relaxed_in": "r²SCAN+rVV10", "before_relaxation": {"source": "a calculated one from the Alexandria database", "space_group": "R3", "cell": {"a": 7.891, "c": 21.575}, "sites": [["Na", "3a", 0, 0, 0], ["Na", "3a", 0, 0, 0.4963], ["Li", "3a", 0, 0, 0.1925], ["Pu", "3a", 0, 0, 0.687], ["I", "9b", 0.0341, 0.693, 0.2651], ["I", "9b", 0.0403, 0.3421, 0.7686]]}}, "notes_on_the_results": {"notes": ["Another state ties with parallel spins, which are shown by convention.", "Through its 6 I, Na1 shares a face with 1 Li, edges with 3 Pu, and corners with 6 Na (Na–I–Na 127 to 128°) and 3 Li. Through its 6 I, Na2 shares a face with 1 Pu, edges with 3 Li, and corners with 6 Na (Na–I–Na 127 to 128°) and 3 Pu. Through its 6 I, Li shares a face with 1 Na, edges with 3 Na, and corners with 3 Na and 6 Pu. Through its 6 I, Pu shares a face with 1 Na, edges with 3 Na, and corners with 3 Na and 6 Li.", "The magnetic order is undecided, since the lowest states are too close to rank with confidence.", "A distortion to a lower symmetry strains the crystal by up to 0.3%, which is averaged out in the structure that is given.", "The band gap is direct, at the zone-boundary point k = (0.5, 0, 0.5). Both edges of the gap belong to the majority spin. r²SCAN puts the filled 5f levels of plutonium too high and the empty ones too low, so the real gap may be much wider than r²SCAN's, as it was by 1.5 to 2 eV in our tests of three dioxides. Here k is in the reciprocal axes of the conventional cell."]}, "run_times": {"relaxation_and_ground_state": ["The learned potential PET-OMat, first guess at the structure, which DFT may not use (10 atoms): 8 s on 4 vCPUs (AMD EPYC).", "r²SCAN+rVV10 single point, 2 runs (10 atoms, spin-polarised): 72 s (4×4×4 k-mesh, light settings) and 3.0 min (3×3×3 k-mesh) on 4 vCPUs (Intel Xeon).", "r²SCAN+rVV10 single point, 6 runs (spin-polarised): from 30 s (10 atoms, 128 k-points) to 9.1 min (10 atoms, 5×5×5 k-mesh) on 16 vCPUs, summing to 19 min.", "r²SCAN+rVV10 relaxation, 4 runs (spin-polarised): from 2.1 min (10 atoms, 100 k-points, 2 steps) to 17 min (20 atoms, 18 k-points, 9 steps) on 16 vCPUs, summing to 27 min.", "r²SCAN+rVV10 relaxation (20 atoms, 75 k-points, spin-polarised, 2 steps): 15 min on 32 vCPUs (Intel Xeon).", "r²SCAN+rVV10 relaxation, with its SCF unconverged (20 atoms, 75 k-points, spin-polarised): 20 min on 16 vCPUs (Intel Xeon).", "r²SCAN+rVV10 single point with band energies, 3 runs (10 atoms, spin-polarised): from 2.4 min (3×3×3 k-mesh, bands at 17 k-points) to 14 min (5×5×5 k-mesh, bands at 69 k-points) on 16 vCPUs, summing to 31 min.", "r²SCAN+rVV10+SOC single point with band energies, 2 runs (10 atoms, 3×3×3 k-mesh): 11 min (bands at 17 k-points) and 36 min (with a search for the band edges over many further k-points) on 16 vCPUs (Intel Xeon).", "Together these used 47 vCPU-hours."]}}